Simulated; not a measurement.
{"material": "amorphous Nb₀.₆Ge₀.₄O₂.₃ on Si", "family": "amorphous insulators on silicon, germanium and other cubic channels", "design": {"channel": "Si", "host": "Nb", "guest": "Ge", "share": 0.4, "nitrogen": 0}, "what": "one periodic stack of amorphous Nb₀.₆Ge₀.₄O₂.₃ and Si(001), with two interfaces", "formula": "Nb20Ge13O92Si88", "method": "A stack is periodic, with two abrupt interfaces on Si(001), and has no native oxide, interlayer, hydrogen or fixed charge. The insulator has just enough extra anions to take the electrons of the faces' cut bonds. The insulator was melted and quenched between the faces by the learned potential PET-MAD, with every mass set to 25 u, under restraints that keep the channel whole, its back bonds free of anions, the anions apart and the film unpolarised. Then r²SCAN relaxed it for up to about eight steps at one k-point, with the channel's inner planes held, and lined up the two sides by the potentials at their atoms. The insulator's edges are medians over 6 cells of the glass alone, which PET-MAD quenched and r²SCAN relaxed. They are from PBE0 with 1/ε∞ of exact exchange, in one snapshot of PET-MAD's zero-point and 300 K vibrations. The channel's edges are HSE06's at r²SCAN's lattice, with the valence edge raised as spin–orbit coupling raises r²SCAN's. The code is our DFT code, but for the channel's lattice and spin–orbit shift and the glass's ε∞, which are VASP's.", "check_against_measurements": {"summary": "This method failed its check, against internal photoemission from one group on 12 channels and photoemission from seven groups on silicon. Between channels, a change in the insulator's conduction edge over the channel's valence edge was 0.68 eV off (root mean square), where 0.5 was allowed and predicting no change gives 0.70. A change of insulator was 0.69 eV off for electrons, against 0.64, and 0.87 for holes, against 0.92. Without silica, both were about twice as far off as predicting no change. Against internal photoemission, the conduction edges of insulators other than silica lay 0.5 eV too low on silicon, on average, and 0.5 eV too high on germanium. Barriers for holes were 0.7 eV too high on average, and Al₂O₃'s and HfO₂'s on silicon 0.9 to 2.3 eV too high. Nine of the alloy channels weren't compared, SiGe among them. The channel's gap, which the barrier for electrons subtracts, is unchecked, as are the density, the permittivity and the bonds.", "properties": {}}, "caveats": ["The potential feels no long-range field, and it sets where the ions near the interface end up, and so the interface's dipole. Melting eight pairs again in r²SCAN moved their mean barriers by up to 0.7 eV, and the standard errors leave that out.", "A stack has a gap if r²SCAN gives it over 0.3 eV at its one k-point. The others are averaged in, and the mean is unsound if they are the majority.", "By our own rule, a cell is partly crystallised if its cations' strongest Bragg peak is over half a perfect crystal's. Glassy ones have 0.15 to 0.4 of it, and some lie between.", "The hybrid's gaps of these glasses can miss those of real films by about 2 eV either way. Silica's is 9.9 eV against a measured 8.9 (Afanas'ev and Stesmans, 2000)."], "this_stack": {"electron_barrier_ev": 1.136, "hole_barrier_ev": 3.928, "r2scan_gap_at_one_k_point_ev": 0.471}, "mean_of_all_stacks": {"electron_barrier_ev": 1.061, "hole_barrier_ev": 4.006, "percent_with_a_gap": 50.0}, "partly_crystallised": false, "strongest_bragg_peak_of_the_cations": 0.217, "mean_atom_of_the_channel_faces": {"bonds_to_insulator_anions": 2.062, "bonds_to_insulator_cations": 0.0, "bonds_along_the_face": 0.0, "share_with_under_four_bonds": 0.0}, "largest_force_left_ev_angstrom": 0.191, "quench_ps": 14.1, "structure_from_learned_potential": {"lattice_angstrom": [[10.88, 0.0, 0.0], [0.0, 10.88, 0.0], [0.0, 0.0, 34.074]], "sites_fractional": [["Si", 0.9755, 0.9806, 0.4033], ["Si", 0.273, 0.2723, 0.3995], ["Si", 0.0177, 0.5199, 0.4037], ["Si", 0.2193, 0.7339, 0.4012], ["Si", 0.5334, 0.0272, 0.4038], ["Si", 0.7342, 0.2322, 0.3914], ["Si", 0.4879, 0.4746, 0.3967], ["Si", 0.7693, 0.7688, 0.4044], ["Si", 0.1219, 0.3753, 0.3617], ["Si", 0.3767, 0.1199, 0.3625], ["Si", 0.1155, 0.8739, 0.3599], ["Si", 0.3739, 0.6287, 0.3627], ["Si", 0.6206, 0.3712, 0.3538], ["Si", 0.8764, 0.1146, 0.3568], ["Si", 0.6269, 0.8746, 0.3626], ["Si", 0.8737, 0.625, 0.3622], ["Si", 0.0002, 0.2494, 0.3204], ["Si", 0.2483, 0.9977, 0.3216], ["Si", 0.9963, 0.747, 0.3196], ["Si", 0.2499, 0.5012, 0.321], ["Si", 0.4935, 0.2429, 0.3181], ["Si", 0.7461, 0.9949, 0.3188], ["Si", 0.4993, 0.7514, 0.3218], ["Si", 0.7518, 0.5022, 0.3197], ["Si", 0.125, 0.125, 0.2794], ["Si", 0.375, 0.375, 0.2794], ["Si", 0.125, 0.625, 0.2794], ["Si", 0.375, 0.875, 0.2794], ["Si", 0.625, 0.125, 0.2794], ["Si", 0.875, 0.375, 0.2794], ["Si", 0.625, 0.625, 0.2794], ["Si", 0.875, 0.875, 0.2794], ["Si", 0.0, 0.0, 0.2395], ["Si", 0.25, 0.25, 0.2395], ["Si", 0.0, 0.5, 0.2395], ["Si", 0.25, 0.75, 0.2395], ["Si", 0.5, 0.0, 0.2395], ["Si", 0.75, 0.25, 0.2395], ["Si", 0.5, 0.5, 0.2395], ["Si", 0.75, 0.75, 0.2395], ["Si", 0.125, 0.375, 0.1996], ["Si", 0.375, 0.125, 0.1996], ["Si", 0.125, 0.875, 0.1996], ["Si", 0.375, 0.625, 0.1996], ["Si", 0.625, 0.375, 0.1996], ["Si", 0.875, 0.125, 0.1996], ["Si", 0.625, 0.875, 0.1996], ["Si", 0.875, 0.625, 0.1996], ["Si", 0.0, 0.25, 0.1596], ["Si", 0.25, 0.0, 0.1596], ["Si", 0.0, 0.75, 0.1596], ["Si", 0.25, 0.5, 0.1596], ["Si", 0.5, 0.25, 0.1596], ["Si", 0.75, 0.0, 0.1596], ["Si", 0.5, 0.75, 0.1596], ["Si", 0.75, 0.5, 0.1596], ["Si", 0.125, 0.125, 0.1197], ["Si", 0.375, 0.375, 0.1197], ["Si", 0.125, 0.625, 0.1197], ["Si", 0.375, 0.875, 0.1197], ["Si", 0.625, 0.125, 0.1197], ["Si", 0.875, 0.375, 0.1197], ["Si", 0.625, 0.625, 0.1197], ["Si", 0.875, 0.875, 0.1197], ["Si", 0.9941, 0.0046, 0.0828], ["Si", 0.2527, 0.2505, 0.0783], ["Si", 0.9996, 0.5024, 0.0781], ["Si", 0.248, 0.7527, 0.0801], ["Si", 0.4964, 0.002, 0.0777], ["Si", 0.7478, 0.2545, 0.0793], ["Si", 0.502, 0.4975, 0.0814], ["Si", 0.7499, 0.7549, 0.0789], ["Si", 0.1347, 0.3853, 0.0382], ["Si", 0.3741, 0.1263, 0.0351], ["Si", 0.1209, 0.8878, 0.0444], ["Si", 0.3769, 0.6222, 0.0438], ["Si", 0.6245, 0.381, 0.0388], ["Si", 0.8728, 0.1235, 0.0417], ["Si", 0.6245, 0.8783, 0.0376], ["Si", 0.8786, 0.6354, 0.0385], ["Si", 0.0285, 0.225, 0.0078], ["Si", 0.2224, 0.0128, 0.9984], ["Si", 0.0075, 0.7701, 0.0012], ["Si", 0.2866, 0.4902, 0.9966], ["Si", 0.4908, 0.2688, 0.9966], ["Si", 0.7214, 0.0344, 0.9994], ["Si", 0.5139, 0.7255, 0.0032], ["Si", 0.7288, 0.5335, 0.0009], ["Ge", 0.514, 0.4955, 0.5572], ["Ge", 0.9771, 0.8381, 0.9138], ["O", 0.5157, 0.7682, 0.7369], ["O", 0.6588, 0.8933, 0.5113], ["O", 0.9775, 0.2506, 0.8947], ["O", 0.0352, 0.062, 0.4349], ["O", 0.6123, 0.8457, 0.8841], ["O", 0.7275, 0.7438, 0.5735], ["O", 0.4192, 0.761, 0.9686], ["O", 0.6174, 0.9628, 0.591], ["Nb", 0.8866, 0.0249, 0.7306], ["Nb", 0.6252, 0.1451, 0.9289], ["O", 0.9942, 0.9873, 0.8936], ["O", 0.055, 0.1836, 0.8206], ["O", 0.5167, 0.1054, 0.524], ["O", 0.0946, 0.3297, 0.7458], ["O", 0.2795, 0.1884, 0.7901], ["O", 0.3782, 0.3758, 0.9932], ["O", 0.3566, 0.5018, 0.5676], ["Nb", 0.593, 0.6891, 0.7852], ["O", 0.8695, 0.4483, 0.7377], ["Ge", 0.5232, 0.9669, 0.4985], ["O", 0.7965, 0.9272, 0.8319], ["O", 0.2122, 0.008, 0.8471], ["O", 0.7527, 0.7109, 0.7455], ["O", 0.7244, 0.998, 0.7467], ["Nb", 0.5298, 0.9093, 0.6339], ["O", 0.8761, 0.9648, 0.5629], ["O", 0.3673, 0.9193, 0.6246], ["O", 0.7044, 0.2712, 0.4929], ["Nb", 0.114, 0.4608, 0.87], ["O", 0.8728, 0.8731, 0.4147], ["O", 0.2534, 0.7325, 0.5912], ["O", 0.3347, 0.8215, 0.8979], ["O", 0.9365, 0.8371, 0.9641], ["O", 0.5723, 0.4972, 0.4349], ["Ge", 0.5602, 0.2547, 0.5135], ["O", 0.2337, 0.2301, 0.4435], ["O", 0.6018, 0.5297, 0.7567], ["O", 0.0735, 0.6183, 0.6477], ["Nb", 0.7389, 0.5575, 0.7245], ["O", 0.45, 0.0347, 0.7615], ["O", 0.5589, 0.9831, 0.6848], ["O", 0.8038, 0.312, 0.4243], ["O", 0.043, 0.4454, 0.8218], ["O", 0.9766, 0.7485, 0.8092], ["O", 0.7451, 0.5229, 0.4879], ["O", 0.3912, 0.8851, 0.5122], ["Nb", 0.0131, 0.4793, 0.6206], ["O", 0.7231, 0.6747, 0.8228], ["O", 0.9948, 0.3834, 0.6679], ["O", 0.5869, 0.7517, 0.6412], ["Nb", 0.829, 0.3865, 0.4743], ["O", 0.6338, 0.1373, 0.4104], ["O", 0.4724, 0.0431, 0.9235], ["O", 0.9873, 0.491, 0.907], ["O", 0.3761, 0.3796, 0.4069], ["O", 0.2282, 0.9164, 0.7712], ["Ge", 0.3007, 0.584, 0.8133], ["Ge", 0.7392, 0.9045, 0.5571], ["O", 0.0515, 0.7496, 0.7209], ["O", 0.8728, 0.7506, 0.8868], ["Ge", 0.6065, 0.6143, 0.4697], ["O", 0.739, 0.2822, 0.9168], ["O", 0.6219, 0.6315, 0.9879], ["O", 0.5168, 0.2686, 0.9482], ["Nb", 0.6279, 0.9547, 0.8485], ["O", 0.0607, 0.3267, 0.5939], ["O", 0.5385, 0.5945, 0.5178], ["Nb", 0.3345, 0.9911, 0.8968], ["O", 0.1402, 0.7152, 0.9865], ["O", 0.5849, 0.8675, 0.7974], ["O", 0.2603, 0.8058, 0.4406], ["O", 0.2491, 0.9321, 0.9583], ["O", 0.1236, 0.6231, 0.4128], ["O", 0.2078, 0.6799, 0.7854], ["Nb", 0.2584, 0.7371, 0.9439], ["Ge", 0.2217, 0.8989, 0.5902], ["O", 0.9194, 0.9345, 0.6884], ["Nb", 0.091, 0.8005, 0.7705], ["Ge", 0.3494, 0.7621, 0.4814], ["Nb", 0.563, 0.9326, 0.7381], ["O", 0.9458, 0.3427, 0.5152], ["O", 0.1997, 0.4313, 0.4997], ["Nb", 0.0804, 0.1289, 0.8754], ["O", 0.4385, 0.316, 0.4855], ["O", 0.1943, 0.3144, 0.8641], ["Ge", 0.2807, 0.2953, 0.4876], ["O", 0.121, 0.1222, 0.9891], ["O", 0.7954, 0.4839, 0.9611], ["O", 0.6465, 0.1104, 0.8744], ["O", 0.9534, 0.2887, 0.9716], ["O", 0.4789, 0.7117, 0.4563], ["O", 0.4507, 0.6386, 0.8131], ["O", 0.9609, 0.473, 0.4447], ["Nb", 0.0959, 0.3532, 0.5401], ["O", 0.8569, 0.7466, 0.6425], ["O", 0.1097, 0.5283, 0.5668], ["O", 0.2156, 0.1186, 0.9103], ["Nb", 0.8802, 0.365, 0.9298], ["Nb", 0.3174, 0.0285, 0.8011], ["O", 0.9007, 0.1945, 0.7188], ["Ge", 0.9651, 0.3409, 0.7155], ["Nb", 0.0083, 0.78, 0.6636], ["O", 0.1143, 0.757, 0.911], ["Nb", 0.1519, 0.3118, 0.7971], ["O", 0.273, 0.5592, 0.9529], ["O", 0.5982, 0.5392, 0.5984], ["O", 0.7432, 0.0263, 0.9513], ["O", 0.2831, 0.4348, 0.7961], ["O", 0.7144, 0.7118, 0.4442], ["O", 0.5569, 0.3409, 0.5564], ["Ge", 0.2479, 0.6173, 0.5572], ["O", 0.2049, 0.2203, 0.528], ["O", 0.2499, 0.6724, 0.5092], ["O", 0.6158, 0.1422, 0.9944], ["O", 0.4982, 0.9858, 0.4478], ["Ge", 0.8431, 0.7748, 0.837], ["O", 0.237, 0.5813, 0.8615], ["O", 0.7114, 0.5565, 0.6726], ["O", 0.4371, 0.0055, 0.8449], ["Nb", 0.7166, 0.6474, 0.6174], ["O", 0.1118, 0.8749, 0.6369], ["O", 0.9938, 0.9603, 0.7665], ["O", 0.8606, 0.5226, 0.6066]]}, "structure_after_r2scan": {"lattice_angstrom": [[10.88, 0.0, 0.0], [0.0, 10.88, 0.0], [0.0, 0.0, 34.074]], "sites_fractional": [["Si", 0.9744, 0.9813, 0.4033], ["Si", 0.2712, 0.2761, 0.3979], ["Si", 0.0192, 0.5193, 0.4024], ["Si", 0.2211, 0.7326, 0.4009], ["Si", 0.5354, 0.0248, 0.4042], ["Si", 0.7354, 0.2314, 0.3927], ["Si", 0.4894, 0.473, 0.397], ["Si", 0.7707, 0.7672, 0.4023], ["Si", 0.1216, 0.3768, 0.3603], ["Si", 0.3775, 0.1196, 0.3636], ["Si", 0.1185, 0.8753, 0.3596], ["Si", 0.3759, 0.6283, 0.3618], ["Si", 0.6234, 0.3706, 0.3539], ["Si", 0.8766, 0.1177, 0.3562], ["Si", 0.6264, 0.8745, 0.3622], ["Si", 0.8748, 0.6236, 0.3615], ["Si", 0.0009, 0.25, 0.3197], ["Si", 0.2501, 0.9993, 0.3215], ["Si", 0.9974, 0.7479, 0.3201], ["Si", 0.2504, 0.5019, 0.3207], ["Si", 0.4942, 0.2423, 0.319], ["Si", 0.747, 0.9953, 0.3192], ["Si", 0.5, 0.7517, 0.3212], ["Si", 0.7523, 0.5019, 0.3194], ["Si", 0.125, 0.125, 0.2794], ["Si", 0.375, 0.375, 0.2794], ["Si", 0.125, 0.625, 0.2794], ["Si", 0.375, 0.875, 0.2794], ["Si", 0.625, 0.125, 0.2794], ["Si", 0.875, 0.375, 0.2794], ["Si", 0.625, 0.625, 0.2794], ["Si", 0.875, 0.875, 0.2794], ["Si", 0.0, 0.0, 0.2395], ["Si", 0.25, 0.25, 0.2395], ["Si", 0.0, 0.5, 0.2395], ["Si", 0.25, 0.75, 0.2395], ["Si", 0.5, 0.0, 0.2395], ["Si", 0.75, 0.25, 0.2395], ["Si", 0.5, 0.5, 0.2395], ["Si", 0.75, 0.75, 0.2395], ["Si", 0.125, 0.375, 0.1996], ["Si", 0.375, 0.125, 0.1996], ["Si", 0.125, 0.875, 0.1996], ["Si", 0.375, 0.625, 0.1996], ["Si", 0.625, 0.375, 0.1996], ["Si", 0.875, 0.125, 0.1996], ["Si", 0.625, 0.875, 0.1996], ["Si", 0.875, 0.625, 0.1996], ["Si", 0.0, 0.25, 0.1596], ["Si", 0.25, 0.0, 0.1596], ["Si", 0.0, 0.75, 0.1596], ["Si", 0.25, 0.5, 0.1596], ["Si", 0.5, 0.25, 0.1596], ["Si", 0.75, 0.0, 0.1596], ["Si", 0.5, 0.75, 0.1596], ["Si", 0.75, 0.5, 0.1596], ["Si", 0.125, 0.125, 0.1197], ["Si", 0.375, 0.375, 0.1197], ["Si", 0.125, 0.625, 0.1197], ["Si", 0.375, 0.875, 0.1197], ["Si", 0.625, 0.125, 0.1197], ["Si", 0.875, 0.375, 0.1197], ["Si", 0.625, 0.625, 0.1197], ["Si", 0.875, 0.875, 0.1197], ["Si", 0.9959, 0.0039, 0.0824], ["Si", 0.2543, 0.2487, 0.0782], ["Si", 0.001, 0.5008, 0.0782], ["Si", 0.2489, 0.7508, 0.0803], ["Si", 0.4976, 0.0011, 0.0778], ["Si", 0.7493, 0.2527, 0.0792], ["Si", 0.503, 0.4954, 0.0816], ["Si", 0.751, 0.7531, 0.0789], ["Si", 0.1352, 0.382, 0.0382], ["Si", 0.3771, 0.1251, 0.0347], ["Si", 0.1242, 0.8869, 0.0441], ["Si", 0.3759, 0.6183, 0.0441], ["Si", 0.6248, 0.3775, 0.0388], ["Si", 0.8745, 0.123, 0.0408], ["Si", 0.6241, 0.8755, 0.0378], ["Si", 0.8789, 0.6322, 0.0381], ["Si", 0.0299, 0.2242, 0.0068], ["Si", 0.2244, 0.0131, 0.9983], ["Si", 0.0096, 0.7679, 0.0022], ["Si", 0.2891, 0.4822, 0.9976], ["Si", 0.4953, 0.2654, 0.996], ["Si", 0.7246, 0.0287, 0.0001], ["Si", 0.5129, 0.7218, 0.0044], ["Si", 0.7256, 0.531, 0.0018], ["Ge", 0.5215, 0.4865, 0.5556], ["Ge", 0.9802, 0.8366, 0.9151], ["O", 0.5277, 0.7309, 0.7387], ["O", 0.657, 0.8586, 0.5124], ["O", 0.0011, 0.267, 0.8931], ["O", 0.0303, 0.0627, 0.4355], ["O", 0.623, 0.8282, 0.886], ["O", 0.7463, 0.7233, 0.5741], ["O", 0.417, 0.7567, 0.9697], ["O", 0.6271, 0.935, 0.5926], ["Nb", 0.8916, 0.9981, 0.7306], ["Nb", 0.6311, 0.1356, 0.9294], ["O", 0.9947, 0.9877, 0.8953], ["O", 0.0584, 0.1572, 0.8204], ["O", 0.5523, 0.084, 0.5254], ["O", 0.1021, 0.3002, 0.7463], ["O", 0.2879, 0.1562, 0.7886], ["O", 0.3815, 0.3698, 0.991], ["O", 0.3802, 0.5287, 0.5758], ["Nb", 0.5966, 0.6573, 0.7886], ["O", 0.8759, 0.421, 0.7352], ["Ge", 0.5324, 0.9488, 0.4985], ["O", 0.7992, 0.9056, 0.8303], ["O", 0.2205, 0.9992, 0.8511], ["O", 0.7674, 0.6838, 0.747], ["O", 0.7274, 0.9723, 0.7461], ["Nb", 0.5331, 0.8742, 0.6328], ["O", 0.877, 0.9572, 0.5583], ["O", 0.3729, 0.8831, 0.6209], ["O", 0.7099, 0.2773, 0.4955], ["Nb", 0.1003, 0.4267, 0.8691], ["O", 0.8732, 0.8727, 0.4122], ["O", 0.2176, 0.7301, 0.5833], ["O", 0.3409, 0.8088, 0.8995], ["O", 0.9383, 0.8351, 0.9651], ["O", 0.5718, 0.4918, 0.4357], ["Ge", 0.5645, 0.2365, 0.511], ["O", 0.2182, 0.2401, 0.4409], ["O", 0.6125, 0.5025, 0.7591], ["O", 0.0892, 0.5977, 0.6469], ["Nb", 0.7459, 0.5342, 0.7252], ["O", 0.449, 0.9954, 0.7613], ["O", 0.5568, 0.9367, 0.6854], ["O", 0.8061, 0.3083, 0.4257], ["O", 0.0445, 0.4173, 0.8196], ["O", 0.9787, 0.722, 0.811], ["O", 0.7549, 0.5241, 0.4866], ["O", 0.3936, 0.8767, 0.5119], ["Nb", 0.0344, 0.4537, 0.6212], ["O", 0.7287, 0.6488, 0.8256], ["O", 0.0149, 0.3595, 0.6684], ["O", 0.5902, 0.7152, 0.6356], ["Nb", 0.838, 0.3854, 0.4751], ["O", 0.6361, 0.1347, 0.4107], ["O", 0.4764, 0.0354, 0.9236], ["O", 0.9704, 0.4917, 0.9012], ["O", 0.3751, 0.3817, 0.4065], ["O", 0.2307, 0.8789, 0.7796], ["Ge", 0.3009, 0.552, 0.8149], ["Ge", 0.7456, 0.8837, 0.5566], ["O", 0.0602, 0.7251, 0.721], ["O", 0.8782, 0.7451, 0.8886], ["Ge", 0.614, 0.6115, 0.4689], ["O", 0.7517, 0.2666, 0.9155], ["O", 0.6196, 0.6284, 0.9878], ["O", 0.524, 0.2621, 0.9473], ["Nb", 0.6327, 0.9356, 0.85], ["O", 0.0774, 0.298, 0.5936], ["O", 0.5426, 0.583, 0.5158], ["Nb", 0.334, 0.9784, 0.9014], ["O", 0.1379, 0.7077, 0.9856], ["O", 0.5913, 0.8369, 0.7985], ["O", 0.2636, 0.8014, 0.4406], ["O", 0.2542, 0.9319, 0.9579], ["O", 0.1246, 0.623, 0.4114], ["O", 0.2067, 0.6417, 0.785], ["Nb", 0.2595, 0.7247, 0.9449], ["Ge", 0.2163, 0.8949, 0.5904], ["O", 0.9209, 0.9067, 0.6886], ["Nb", 0.0939, 0.7676, 0.7723], ["Ge", 0.3543, 0.7533, 0.4808], ["Nb", 0.5687, 0.8977, 0.7397], ["O", 0.961, 0.342, 0.5145], ["O", 0.2399, 0.4061, 0.5084], ["Nb", 0.0888, 0.1231, 0.8762], ["O", 0.4449, 0.2539, 0.4763], ["O", 0.204, 0.2877, 0.8585], ["Ge", 0.2885, 0.2678, 0.4857], ["O", 0.1212, 0.12, 0.9881], ["O", 0.7873, 0.4774, 0.9612], ["O", 0.6524, 0.0913, 0.8747], ["O", 0.9628, 0.2938, 0.9697], ["O", 0.4872, 0.7111, 0.456], ["O", 0.4507, 0.6111, 0.8153], ["O", 0.9663, 0.4705, 0.4437], ["Nb", 0.11, 0.3268, 0.5406], ["O", 0.8701, 0.7184, 0.6426], ["O", 0.1285, 0.5009, 0.5673], ["O", 0.2194, 0.1153, 0.9122], ["Nb", 0.8781, 0.3683, 0.9297], ["Nb", 0.3252, 0.9988, 0.8042], ["O", 0.9106, 0.1664, 0.7168], ["Ge", 0.976, 0.3129, 0.7152], ["Nb", 0.0203, 0.7553, 0.6643], ["O", 0.12, 0.7616, 0.9107], ["Nb", 0.1657, 0.2809, 0.7974], ["O", 0.2728, 0.5492, 0.9535], ["O", 0.6337, 0.5023, 0.5921], ["O", 0.7459, 0.0156, 0.952], ["O", 0.2924, 0.406, 0.7947], ["O", 0.7191, 0.7074, 0.4418], ["O", 0.5202, 0.3267, 0.5506], ["Ge", 0.2532, 0.6052, 0.5554], ["O", 0.2001, 0.1873, 0.522], ["O", 0.2628, 0.6487, 0.506], ["O", 0.6216, 0.1387, 0.9931], ["O", 0.5064, 0.9769, 0.4481], ["Ge", 0.8459, 0.7548, 0.8387], ["O", 0.2298, 0.546, 0.8615], ["O", 0.717, 0.5413, 0.6729], ["O", 0.4446, 0.979, 0.8455], ["Nb", 0.7334, 0.6205, 0.6163], ["O", 0.1174, 0.8599, 0.6389], ["O", 0.0002, 0.9298, 0.7651], ["O", 0.8824, 0.4969, 0.6078]]}, "definitions": "The barrier for holes is the channel's valence edge less the insulator's, and that for electrons is the insulator's conduction edge less the channel's. By our own rule, the glass's valence edge passes over one filled level for every 20 anions, which in oxides usually puts it 0.2 to 0.7 eV under the highest, and with nitrogen can put it further. Its conduction edge passes over up to as many empty levels that are spread over fewer than ten atoms.", "run_times": ["r²SCAN and HSE06 on the channel's crystal in our DFT code (8 atoms): 26 s on 16 vCPUs (Intel Xeon).", "melt, quench and vibrations of the glass with PET-MAD, 6 runs (99 atoms): 2,229 to 2,612 s each on 4 vCPUs (AMD EPYC).", "r²SCAN relaxation of the glass in our DFT code, 6 runs (99 atoms): 161 to 704 s each on 16 vCPUs (AMD EPYC, Intel Xeon).", "levels of the glass in our DFT code, once with HSE06 and twice with dielectric-dependent PBE0, 6 runs (99 atoms): 422 to 892 s each on 16 vCPUs (AMD EPYC, Intel Xeon).", "melt and quench of the insulator on the channel with PET-MAD, 10 runs (213 atoms): 1,018 to 1,329 s each on 16 vCPUs (AMD EPYC).", "r²SCAN relaxation of the stack in our DFT code, 10 runs (213 atoms): 157 to 333 s each on 16 vCPUs (AMD EPYC, Intel Xeon)."]}